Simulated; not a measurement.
{"formula": "MnIrAsO6", "space_group": "P-31c", "property": "orbital make-up of the electronic states", "method": {"name": "r²SCAN+U (U = 1.7 eV on Mn), with Löwdin's projections of the states", "program": "our DFT code", "known_error": "In our tests on eleven compounds of Cr to Ni, VASP's U, which acts on other orbitals than our DFT code's, gave the d states 1 to 9 points more of the valence edge, in one made the lowest empty state another band's, and moved the d states' centre up by up to 0.4 eV and the anion's p down by up to 0.6 in the five where those were compared, while another choice of orbitals often changes a share by 10 to 60% of itself."}, "notes": ["Our DFT code projects the states on free atoms' orbitals, made orthogonal by Löwdin's method, and our own script averages over energy, so counts and shares are approximate.", "A shell's centre is the mean energy of the middle 80% of its filled states, over all its element's atoms, and its marks are the means around their 10% and 90% points. Its count includes its share of the bonds, so a formally empty shell has one too.", "What a shell has below the lowest energy that is counted, as in the 2s bands of N, O and F, is left out, so its count can be short.", "Energies are from the Fermi level, and states are counted down to −12 eV, or −17 for As 4s. A shell may have gaps between its marks, so its centre is a mean and needn't be a level. Weight in a distant band can pull a mark far out, and the centre too.", "The U lowers the filled states of the shell that it acts on and raises the empty ones, so these figures depend on its size.", "Densities of states are of both spins, and are converged to about 5%, except beside narrow peaks and in dips. Those at the Fermi level are averaged over about 0.1 eV, so beside a steep edge they take in its tail.", "The rest of the states lies in shells that aren't named, such as most elements' outer s, or in no orbital, as between the atoms. Most metals' empty p shells aren't projected on, so their neighbours' counts and shares take in part of that weight.", "These states are calculated without spin–orbit coupling, which would split Ir 5d.", "The remaining notes are on the crystal's structure and ground state.", "The magnetic orders were compared without spin–orbit coupling, which is strong on Ir, and can change which is lowest.", "r²SCAN+U can choose the wrong magnetic order, or give one to a crystal that really has none."], "caution": "The crystal's structure or ground state is in some doubt; see the notes after the results.", "structure": {"cell": {"a": 4.996, "c": 8.939}, "sites": [["Mn", "2b", 0, 0, 0], ["Ir", "2c", "1/3", "2/3", 0.25], ["As", "2d", "2/3", "1/3", 0.25], ["O", "12i", 0.0168, 0.3658, 0.636]], "relaxed_in": "r²SCAN+U (U = 1.7 eV on Mn)", "starting_structure": "a calculated one from the Alexandria database"}, "values": {"filled_shells": {"Mn 3d": {"electrons_per_atom": 5.1, "centre_eV": -3.08, "lower_mark_eV": -5.5, "upper_mark_eV": -1.0}, "Ir 5d": {"electrons_per_atom": 6.5, "centre_eV": -4.21, "lower_mark_eV": -7.9, "upper_mark_eV": -0.6}, "As 4s": {"electrons_per_atom": 0.7, "centre_eV": -10.36, "lower_mark_eV": -11.1, "upper_mark_eV": -3.5}, "As 4p": {"electrons_per_atom": 1.1, "centre_eV": -7.07, "lower_mark_eV": -8.2, "upper_mark_eV": -3.8}, "O 2p": {"electrons_per_atom": 4.9, "centre_eV": -4.49, "lower_mark_eV": -7.8, "upper_mark_eV": -1.6}}, "states_at_the_fermi_level_per_eV_per_atom": 0.17, "mean_states_per_eV_per_atom_in_ranges_from_the_fermi_level": {"−1.5 to 0 eV": 0.43, "−0.3 to 0 eV": 0.17, "0 to 0.3 eV": 0.37, "0 to 1.5 eV": 0.15}, "shares_at_the_fermi_level_percent": {"Ir 5d": 48, "O 2p": 42, "Mn 3d": 5, "As 4s": 1, "As 4p": 1, "the rest": 3}, "states_at_the_fermi_level_per_eV_per_atom_of_its_element": {"Mn 3d": 0.076, "Ir 5d": 0.73, "As 4s": 0.017, "As 4p": 0.015, "O 2p": 0.11}}, "ground_state": {"method": "r²SCAN+U", "program": "our DFT code", "energy_above_hull_meV_per_atom": 78, "magnetic_order": "ferrimagnetic"}, "notes_on_the_results": {"notes": ["Within 1.5 eV of the Fermi level the density of states, per eV and atom and averaged over about 0.1 eV, is highest (0.59) at −0.65 eV. It stays above half of that from −1.58 to −0.33 eV, which reaches beyond those 1.5 eV. Within 1.5 eV of the Fermi level it is lowest (0.000) at the upper end of that range.", "The remaining notes are on the crystal's structure and ground state.", "The electrons with a U may settle in several states, and this is the lowest that a search found in this cell.", "The crystal comes out as a metal with its U, which suits insulators: a U favours moments, and an order of charges or orbitals that would open a gap can be missed."]}, "run_times": {"this_property": ["Our DFT code, r²SCAN+U single point with density of states (18 atoms, 256 k-points, 1,800-point k-mesh for the density of states, spin-polarised): 50 s on 16 vCPUs (AMD EPYC)."]}}